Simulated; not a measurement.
{"formula": "Gd(SeO4)Cl", "space_group": "C2/m", "property": "magnetic ground state among collinear orders", "method": {"name": "r²SCAN", "program": "dft", "known_error": "On compounds whose moments are Gd's in our tests, it told rightly whether a magnet has a net moment or is an antiferromagnet in 74 of 88, and gave a net moment to 14 of the 68 antiferromagnets. Its competing phases and elements may have used any of our builds. Put on one zero, their energies agreed within 0.13 meV per atom in nine of ten, but about one magnetic run in fifty ended in another state."}, "notes": ["The moments are spins alone, and a site's is that within a sphere whose radius is about 0.4 of its atom's shortest bond.", "The gap in r²SCAN is typically 20 to 30% too narrow, by our tests."], "caution": "Some of these results are doubtful; see the notes after them.", "values": {"magnetic_order": "ferromagnetic", "kind_of_order_is_decided_in_this_method": false, "net_moment_μB_per_formula_unit": 7.0, "magnetisation_T": 0.71, "site_moments_μB": {"Gd": 6.88}, "list_of_orders": [{"order": "spins opposed in half of the Gd–Gd pairs at 4.06 Å, half at 6.02 Å and all at 6.43 Å", "energy_meV_per_magnetic_atom": -0.1}, {"order": "spins opposed in half of the Gd–Gd pairs at 4.06 Å, half at 6.02 Å and none at 6.43 Å", "energy_meV_per_magnetic_atom": -0.1}, {"order": "spins opposed in none of the Gd–Gd pairs at 4.06 Å, all at 6.02 Å and all at 6.43 Å", "energy_meV_per_magnetic_atom": -0.1}, {"order": "spins opposed in all of the Gd–Gd pairs at 4.06 Å, none at 6.02 Å and all at 6.43 Å", "energy_meV_per_magnetic_atom": 0.0}, {"order": "parallel spins", "energy_meV_per_magnetic_atom": 0}]}, "structure": {"cell": {"a": 9.983, "b": 7.155, "c": 6.672, "beta": 104.46}, "sites": [["Gd", "4i", 0.2233, 0, 0.1293], ["Se", "4i", 0.364, 0, 0.7318], ["Cl", "4i", 0.0214, 0, 0.7647], ["O", "4i", 0.2777, 0, 0.492], ["O", "4i", 0.4706, 0, 0.2422], ["O", "8j", 0.1856, 0.3235, 0.14]], "relaxed_in": "r²SCAN", "starting_structure": "a calculated one from the Open Quantum Materials Database"}, "ground_state": {"method": "r²SCAN", "program": "dft", "energy_above_hull_meV_per_atom": 0}, "notes_on_the_results": {"notes": ["By their coarse meshes of k-points, the list's energies can be several meV off.", "The lowest orders that were compared lie within 1 meV per magnetic atom of each other, so in this method the crystal would order only below about 10 K, if at all, unless other pairs of spins couple more strongly.", "The magnetic order is undecided, since the lowest states are too close to rank with confidence. One of them has opposed spins and no net moment, and the values are for another.", "This is the lowest state found from 12 collinear starts. The list's distances and energies, per Gd, are from rougher runs with fewer k-points, on the structure relaxed from parallel spins. The differences below zero are too small for those runs to tell, and the lowest had no final run. The gap depends on the order: in r²SCAN and on the same k-points, another state, with opposed spins and no net moment, has a gap that is 0.10 eV wider. The list leaves out further states, from 0.0 up."]}}